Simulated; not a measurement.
{"molecule": "V(NHMe)4", "what": "The cross section and rate for the ionisation of tetrakis(methylamido)vanadium by electrons, with its polarisability, in the gas", "formula": "C4H16N4V", "ligands": {"NHMe": "methylamido"}, "about": "Each species is calculated as one molecule in vacuum, in its lowest form found. Molecules are chosen to fill series, and some have never been made.", "series": ["The ions of M(NHMe)4, in the gas", "The ions of VX4, in the gas", "The ions of VH₄₋ₙ(NHMe)ₙ, in the gas", "The ions of VCl₄₋ₙ(NHMe)ₙ, in the gas"], "method": {"structure": "The lowest form found of the neutral, a doublet, from starts that the learned potential OrbMol-v2 proposed. It was relaxed in ωB97X-D3(BJ), in PySCF.", "cross_section": "The binary-encounter-Bethe (BEB) model of Kim and Rudd (Phys. Rev. A 50, 3954), a formula with no fitted constant, on the binding and kinetic energies of Hartree–Fock orbitals from PySCF 2.15.1. Those are in def2-TZVP. The level with the largest share (74%) of the orbital that ωB97X-D3(BJ)'s ion lacks is moved to ωB97M-V's vertical ionisation energy, as is any that lies above that, and the others keep Hartree–Fock's energies, which are often too deep. The rates depend strongly on those levels, so they're rougher than the peak. It's the total over all the ions that a collision gives, but leaves out excitation followed by autoionisation. Orbitals of like energies are listed together. Atoms beyond Ne have that basis uncontracted, and SBKJC core potentials, after Huo and Kim (Chem. Phys. Lett. 319, 576). Ionisation from those cores is left out.", "on_G₀W₀'s_levels": "The same sum, on ωB97X-D3(BJ)'s orbitals in that basis, with their binding energies from PySCF's G₀W₀ (density-fitted, by analytic continuation), and with no level moved. Each estimates a band of the photoelectron spectrum, without spin–orbit coupling, though beyond about 20 eV a real band often breaks up into satellites. Levels that DFT puts deeper than 40 eV only keep DFT's energies, and are marked so. A level's make-up is Löwdin's, in the free atoms' orbitals. Each spin has levels of its own, which only roughly stand for the ion's multiplets.", "dipole_and_polarisability": "ωB97M-V without its VV10 term, in PySCF, with all electrons in x2c-TZVPPall and diffuse functions. The polarisability is the electronic part alone, from the dipole in small static fields."}, "checks_against_measurements": ["On 1 measured peak cross section of a transition metal's compound, BEB on Hartree–Fock's levels is off by 0.30 Å² (2.0%), but that is too few to judge. BEB on G₀W₀'s levels is off by 9.7%.", "The rates, and the cross sections away from the peak, aren't checked.", "On 23 measured first photoelectron bands of transition metals' compounds (mostly closed shells), G₀W₀ is off by a mean of 0.25 eV (2.6%) and at most 0.7 eV, which passes the limit of 5% that was set beforehand. Their deeper levels aren't checked.", "On 16 measured polarisabilities (of hydrides, halides, three metallocenes and OsO4), ωB97M-V is off by a mean of 0.31 Å³ (3.6%), which passes the limit of 6% that was set beforehand, as do its trends. It had no case like this one, so this counts as unchecked."], "vertical_ionisation_energy_eV": {"ωB97M-V": 7.15, "PBE0-D3(BJ)": 6.95, "r²SCAN-D4": 6.52, "B2GP-PLYP-D3(BJ)": 6.21}, "Hartree–Fock_orbitals_[binding_eV,kinetic_eV,electrons]": [[9.0, 44.0, 1], [9.3, 43.5, 2], [9.6, 43.0, 1], [9.7, 38.2, 1], [10.1, 39.3, 1], [10.6, 43.4, 2], [12.8, 45.3, 4], [13.0, 40.2, 4], [13.6, 107.1, 1, "moved to the ionisation energy"], [14.9, 38.8, 6], [15.4, 36.7, 1], [15.5, 27.9, 7], [15.7, 27.1, 1], [16.0, 49.2, 1], [16.9, 35.1, 4], [17.3, 31.6, 3], [17.9, 47.8, 1], [23.7, 39.1, 8], [30.8, 48.4, 8], [55.3, 74.7, 2], [57.5, 75.5, 2], [59.5, 75.6, 2], [89.0, 41.5, 1], [91.6, 41.6, 1], [305.8, 436.0, 8], [422.2, 601.9, 8]], "BEB_cross_section_Å²": {"8 eV": 0.0481, "10 eV": 0.355, "12 eV": 1.37, "15 eV": 3.37, "20 eV": 8.42, "30 eV": 16.0, "50 eV": 22.7, "70 eV": 24.3, "100 eV": 24.0, "200 eV": 19.4, "500 eV": 11.6, "1000 eV": 7.08}, "its_peak": {"eV": 78, "Å²": 24.4}, "BEB_rate_coefficient_for_Maxwellian_electrons_m³_per_s": {"kT = 2 eV": {"value": 7.3e-16, "with_the_methods'_highest_and_lowest_ionisation_energies": [7.3e-16, 8.9e-16]}, "kT = 3 eV": {"value": 5.2e-15, "with_the_methods'_highest_and_lowest_ionisation_energies": [5.2e-15, 5.7e-15]}, "kT = 5 eV": {"value": 3.2e-14, "with_the_methods'_highest_and_lowest_ionisation_energies": [3.2e-14, 3.3e-14]}, "kT = 10 eV": {"value": 1.6e-13, "with_the_methods'_highest_and_lowest_ionisation_energies": [1.6e-13, 1.7e-13]}}, "on_G₀W₀'s_levels": {"G₀W₀_levels_[binding_eV,kinetic_eV,electrons,make-up]": [[7.4, 128.1, 1, "87% V 3d"], [8.1, 46.3, 2, "78% N 2p"], [8.3, 45.7, 2, "77% N 2p"], [8.7, 40.4, 2, "80% N 2p"], [9.4, 49.4, 2, "56% N 2p, 24% V 3d"], [11.4, 51.2, 4, "42% N 2p, 22% H 1s"], [11.7, 38.7, 2, "42% N 2p, 26% H 1s"], [11.8, 48.3, 2, "35% N 2p, 24% H 1s"], [13.6, 36.3, 1, "43% C 2p, 29% N 2p"], [13.6, 39.5, 5, "39% C 2p, 33% N 2p"], [14.1, 36.1, 1, "38% N 2p, 36% C 2p"], [14.2, 35.5, 1, "38% C 2p, 33% N 2p"], [14.4, 28.3, 8, "52% C 2p, 28% H 1s"], [15.3, 36.0, 4, "40% N 2p, 31% C 2p"], [15.8, 32.6, 4, "37% N 2p, 33% C 2p"], [21.0, 40.3, 8, "35% H 1s, 29% C 2s"], [26.1, 49.0, 8, "48% N 2s"], [47.4, 73.6, 2, "97% V 3p", "DFT's"], [48.9, 74.2, 4, "98% V 3p", "DFT's"], [76.0, 40.9, 2, "96% V 3s", "DFT's"], [279.8, 435.5, 8, "99% C 1s", "DFT's"], [391.1, 601.4, 8, "100% N 1s", "DFT's"]], "BEB_cross_section_Å²": {"8 eV": 0.0259, "10 eV": 0.989, "12 eV": 2.42, "15 eV": 5.39, "20 eV": 11.6, "30 eV": 20.3, "50 eV": 27.2, "70 eV": 28.7, "100 eV": 28.0, "200 eV": 22.4, "500 eV": 13.2, "1000 eV": 8.03}, "its_peak": {"eV": 74, "Å²": 28.8}, "BEB_rate_coefficient_for_Maxwellian_electrons_m³_per_s": {"kT = 2 eV": 1.3e-15, "kT = 3 eV": 8.2e-15, "kT = 5 eV": 4.5e-14, "kT = 10 eV": 2.1e-13}, "agreement": "Its first level, at 7.41 eV, is 4% above ωB97M-V's vertical ionisation energy. Its peak is 18% above that on Hartree–Fock's levels, and its rate at kT = 3 eV is 59% above theirs."}, "in_ωB97M-V": {"dipole_moment_D": 0.01, "mean_polarisability_Å³": 19.7}, "atoms_in_ωB97X-D3(BJ)_Å": "V 0.000 0.000 0.000; C -1.766 1.100 -2.088; N -1.245 1.154 -0.732; H -2.747 0.595 -2.151; H -1.065 0.539 -2.726; H -1.878 2.109 -2.526; H -1.851 1.677 -0.109; C 1.326 0.117 2.631; N 0.562 0.773 1.582; H 0.974 0.407 3.638; H 2.408 0.338 2.576; H 1.207 -0.974 2.541; H 0.628 1.784 1.636; C 1.919 0.793 -2.093; N 1.325 -0.244 -1.266; H 1.236 1.655 -2.145; H 2.094 0.445 -3.128; H 2.884 1.159 -1.694; H 1.911 -1.070 -1.206; C -1.489 -2.022 1.547; N -0.644 -1.683 0.415; H -1.199 -2.986 2.003; H -1.390 -1.246 2.322; H -2.561 -2.085 1.279; H -0.687 -2.382 -0.319", "run_times": ["ωB97X-D3(BJ) relaxations of a neutral species, with its vibrations, and its single points in four functionals and with spin–orbit coupling, and its ions at that structure, its Hartree–Fock orbitals and its dipole in small fields, in PySCF (25 atoms): 3,665 s on 8 vCPUs (Intel Xeon).", "ωB97X-D3(BJ) single points of a neutral and its cation, with the neutral's Hartree–Fock orbitals and G0W0 levels, in PySCF (25 atoms): 662 s on 8 vCPUs (AMD EPYC)."]}